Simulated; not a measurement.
{"formula": "Sc3Ti2NbN6", "space_group": "C2/m", "property": "plasma frequency and Fermi velocity", "method": {"name": "r²SCAN", "program": "The DFT code and BoltzTraP2 26.3.1", "known_error": "In our tests on 28 metals, its plasma frequencies missed the measured ones by 13% in the median and were mostly too high, most of all in the magnets Fe and FeSn, at 1.7 and 2.6 times the measured."}, "notes": ["BoltzTraP2 interpolated the bands from 3757 irreducible k-points. The sums over the Fermi surface are at 300 K, without spin–orbit coupling. The plasma frequency is Drude's, unscreened. All electrons are taken to have one mean free path λ, which isn't calculated. Correlations that make electrons heavier are left out."], "structure": {"cell": {"a": 5.347, "b": 9.265, "c": 5.394, "beta": 109.31}, "sites": [["Sc", "2a", 0, 0, 0], ["Sc", "4g", 0, 0.3325, 0], ["Ti", "4h", 0, 0.1676, 0.5], ["Nb", "2d", 0, 0.5, 0.5], ["N", "4i", 0.242, 0, 0.74], ["N", "8j", 0.2489, 0.3308, 0.7394]], "relaxed_in": "r²SCAN", "starting_structure": "a calculated one from the Alexandria database"}, "values": {"plasma_frequency_eV": 5.15, "rms_fermi_velocity_1e5_m_per_s": 5.51, "resistivity_times_mean_free_path_1e-16_ohm_m2": 10.9, "lowest_plasma_frequency_eV": 4.82, "highest_plasma_frequency_eV": 5.39, "resistivity_times_mean_free_path_along_best_axis_1e-16_ohm_m2": 10.1, "resistivity_times_mean_free_path_along_worst_axis_1e-16_ohm_m2": 12.1}, "ground_state": {"method": "r²SCAN", "program": "dft", "energy_above_hull_meV_per_atom": 47, "magnetic_order": "none"}, "notes_on_the_results": {"notes": ["The plasma frequency is 5.39 eV at 5° from the normal to the bc plane, 5.21 along b and 4.82 at 5° from c, with a root mean square of 5.15. On their own k-mesh, these sums have 0.35 states per eV and atom at the Fermi level.", "The resistivity times λ is 10.1 × 10⁻¹⁶ Ω m² at 5° from the normal to the bc plane, 10.6 along b and 12.1 at 5° from c, with a harmonic mean of 10.9."]}, "run_times": {"this_property": ["r²SCAN single point with band energies, 9 runs (12 atoms, 360 k-points): from 6 s (bands at 165 k-points) to 27 s (bands at 1,252 k-points) on 16 vCPUs (AMD EPYC), summing to 2.7 min.", "BoltzTraP2, band interpolation and Boltzmann transport, 3 runs (12 atoms, 5 bands): from 8 s (165 irreducible k-points) to 15 s (1,241 irreducible k-points) on 4 vCPUs (AMD EPYC), summing to 31 s.", "BoltzTraP2, band interpolation and Boltzmann transport (12 atoms, 5 bands, 3,757 irreducible k-points): 45 s on 32 vCPUs (AMD EPYC).", "Together these used 69 vCPU-minutes."]}}